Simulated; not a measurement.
{"formula": "Bi3ScO6", "space_group": "R-3", "property": "large polarons", "method": {"name": "r²SCAN, by Fröhlich's model and Feynman's solution of it, from the band masses, the Born charges and the vibrations at Γ", "program": "dft", "known_error": "In our tests on six simple semiconductors and halides, the electrons' coupling lay within 20% of the value that follows from measurements in five (listed by Devreese, arXiv:cond-mat/0004497) and was half of it in CuCl (whose measured phonon we took from memory), and holes, edges of d or f bands and compounds of Pb, Bi or Po weren't tested."}, "notes": ["Spin–orbit coupling is left out. Where an edge is made of the levels of Bi, other than s levels, it can change that carrier's mass severalfold, and the other values change with the mass.", "Masses are in electron masses, at the polar phonons' energy from each band edge, and α is the Fröhlich coupling. The model leaves out short-range forces, which can trap a carrier whatever its α.", "Here k is in the reciprocal vectors of the cell that is given.", "The remaining notes are on the crystal's structure and ground state.", "With spin–orbit coupling a gap in r²SCAN is usually too narrow, so it needn't be nearer the real one than the gap without."], "values": {"electron_frohlich_coupling": 2.71, "electron_polaron_binding_meV": 154, "electron_polaron_mass_m_e": 2.1, "hole_frohlich_coupling": 2.97, "hole_polaron_binding_meV": 170, "hole_polaron_mass_m_e": 3.2, "mean_longitudinal_polar_phonon_meV": 55}, "structure": {"cell": {"a": 10.219, "c": 10.647}, "sites": [["Bi", "18f", 0.0488, 0.2577, 0.2023], ["Sc", "3a", 0, 0, 0], ["Sc", "3b", 0, 0, 0.5], ["O", "18f", 0.0213, 0.1723, 0.8767], ["O", "18f", 0.0533, 0.1965, 0.3928]], "relaxed_in": "r²SCAN", "starting_structure": "a calculated one from the Alexandria database"}, "ground_state": {"method": "r²SCAN", "program": "dft", "energy_above_hull_meV_per_atom": 59, "magnetic_order": "none"}, "notes_on_the_results": {"notes": ["ε∞ is 5.44 and ε₀ is 30.6, and 1/ε∞ − 1/ε₀, as a mean over directions, is 0.150. The longitudinal polar modes that screen most lie between 25 and 77 meV. One mean stands for them only roughly.", "Electrons, at the zone-boundary point k = (0, 1, 0.5): the conductivity mass is 1.1, and α uses ⟨√m⟩² = 1.2. Summed over the polar modes, α is 2.71, and with a mean phonon of 55 meV the length √(ħ/2mω) is 7.5 Å. The polaron is bound by 154 meV, and its mass is 2.1.", "Holes, at the zone-boundary point k = (0.5, 0.5, 0): the conductivity mass is 1.6, and α uses ⟨√m⟩² = 1.5. Summed over the polar modes, α is 2.97, and with a mean phonon of 55 meV the length √(ħ/2mω) is 6.8 Å. The polaron is bound by 170 meV, and its mass is 3.2. By direction and band, the masses run from about 0.95 to 3.6 or more, so one mass stands for them only roughly. Another valley at Γ, 0.13 eV further from the gap, is left out.", "Each band within 0.12 eV of an edge is calculated out to 0.4 Å⁻¹ from it, and interpolated smoothly between the calculated directions. The conductivity mass is from the carriers' mean squared speed in those bands, by Boltzmann's weights. Their kT is set to two fifths of the phonons' energy, so that a parabolic band's current would be carried at that energy.", "For the coupling and the range of masses, a band is taken as a parabola in each direction, which understates α and the polaron's mass where it flattens further out. Where it doesn't reach the phonons' energy, the parabola is fitted where it comes nearest to that, and is rough. In the coupling, a split-off band counts by its Boltzmann factor at 300 K, or is left out if it's over 0.04 eV away and flat in some direction. A polaron's mass is the conductivity mass times the factor that Feynman's whole solution gives for the ellipsoid that best fits its band.", "The remaining notes are on the crystal's structure and ground state.", "Without spin–orbit coupling, a wide gap in r²SCAN of an oxide of Bi is typically within about 10% of the measured edge of absorption."]}, "run_times": {"this_property": ["r²SCAN DFPT Γ-point phonons, permittivity and Born charges with their ground state (20 atoms, 54 k-points, further k-points of its own for the field's response): 67 s on 16 vCPUs (AMD EPYC).", "r²SCAN single point with band energies, 2 runs (20 atoms, 54 k-points): 12 s (bands at 77 k-points) and 18 s (bands at 189 k-points) on 16 vCPUs (AMD EPYC).", "r²SCAN single point with band energies, 3 runs (20 atoms, 54 k-points, bands at 3 k-points): 9 to 13 s each on 4 vCPUs (AMD EPYC), summing to 32 s.", "Together these used 28 vCPU-minutes."]}}